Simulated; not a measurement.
{"formula": "LaC2BrO6", "space_group": "C2/c", "property": "electric field gradients and quadrupole couplings", "method": {"name": "r²SCAN", "program": "dft", "known_error": "In our tests on 74 crystals, 83 quadrupole couplings of various elements lay typically 10% from the measured ones, and within 25% four times in five, though small ones can be far off."}, "notes": ["The gradients are for atoms at rest. Vzz is the tensor's principal value of largest size. A coupling is the size of eQVzz/h, for the isotope's tabulated quadrupole moment Q (Stone, IAEA, INDC(NDS)-0833, 2021). A site's number counts its element's sites in the structure's order.", "The remaining notes are on the crystal's structure and ground state.", "The gap in r²SCAN is typically 20 to 30% too narrow, by our tests."], "caution": "Some of these results are doubtful; see the notes after them.", "values": {"sites": {"La": {"Vzz_1e21_V_per_m2": -14.6, "asymmetry": 0.3, "isotope": "139La", "quadrupole_coupling_size_MHz": 72.7, "highest_NQR_line_MHz": 15.4}, "C": {"Vzz_1e21_V_per_m2": 2.67, "asymmetry": 0.39}, "Br": {"Vzz_1e21_V_per_m2": 143, "asymmetry": 0.01, "Vzz_axis": "towards a neighbouring O", "isotope": "79Br", "quadrupole_coupling_size_MHz": 1064, "highest_NQR_line_MHz": 532}, "O1": {"Vzz_1e21_V_per_m2": 12.1, "asymmetry": 0.53, "isotope": "17O", "quadrupole_coupling_size_MHz": 7.48, "highest_NQR_line_MHz": 2.14}, "O2": {"Vzz_1e21_V_per_m2": -12.1, "asymmetry": 0.9, "isotope": "17O", "quadrupole_coupling_size_MHz": 7.52, "highest_NQR_line_MHz": 2.02}, "O3": {"Vzz_1e21_V_per_m2": 12.4, "asymmetry": 0.55, "isotope": "17O", "quadrupole_coupling_size_MHz": 7.69, "highest_NQR_line_MHz": 2.19}}}, "structure": {"cell": {"a": 9.691, "b": 9.316, "c": 7.907, "beta": 124.8}, "sites": [["La", "4e", 0, 0.0763, 0.25], ["C", "8f", 0.2371, 0.3605, 0.2086], ["Br", "4e", 0, 0.6018, 0.25], ["O", "8f", 0.1335, 0.0875, 0.6248], ["O", "8f", 0.142, 0.2688, 0.2044], ["O", "8f", 0.22, 0.4151, 0.0436]], "relaxed_in": "r²SCAN", "starting_structure": "a calculated one from the Alexandria database"}, "ground_state": {"method": "r²SCAN", "program": "dft", "energy_above_hull_meV_per_atom": 63, "magnetic_order": "none"}, "notes_on_the_results": {"notes": ["By Löwdin's projections, Br's p orbital along the axis of Vzz holds 0.79 electrons, and the two across it 1.97 each on average. These counts move charge from anions to cations, so they compare only between sites with like neighbours, and to about 0.03 electron. In our tests such counts followed large changes of a gradient, but not always those of about 10%.", "Where the asymmetry is near 1, Vzz's sign and axis say little."]}, "run_times": {"this_property": ["r²SCAN single point with electric field gradients (20 atoms, 128 k-points): 18 s on 16 vCPUs (Intel Xeon).", "r²SCAN single point (20 atoms, 128 k-points): 6 s on 16 vCPUs (AMD EPYC).", "Together these used 6.4 vCPU-minutes."]}}